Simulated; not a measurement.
{"formula": "BaMgAg", "space_group": "P-62m", "property": "relaxed structure and formation energy", "method": {"name": "r²SCAN", "program": "dft", "known_error": "On alloys and other crystals with few anions or none in our tests, it missed measured formation enthalpies by 0.05 eV per atom and volumes by 1.5% on average. Its competing phases and elements may have used any of our builds. Put on one zero, their energies agreed within 0.13 meV per atom in nine of ten, but about one magnetic run in fifty ended in another state."}, "notes": ["A learned potential took the relaxation's first steps, and DFT finished it. No distortion of lower symmetry was looked for, except any that an order of spins or orbitals brings, so the crystal may be unstable against one.", "The hull is built from a list of measured and predicted phases of these elements, in the same method. Most of those were relaxed by a learned potential and then loosely by DFT, which in a few left the potential's cell as it was.", "In our tests the cohesive energies of 22 transition metals missed by 0.4 eV per atom on average, and a compound carries its elements' errors in proportion.", "The states at the Fermi level are averaged over about 0.1 eV.", "A label such as Ag1 counts that element's sites, in the structure's order.", "The formation energy is relative to bcc Ba, hcp Mg and fcc Ag."], "caution": "Some of these results are doubtful; see the notes after them.", "structure": {"cell": {"a": 8.41, "c": 4.584}, "sites": [["Ba", "3f", 0.4184, 0, 0], ["Mg", "3g", 0.7792, 0, 0.5], ["Ag", "1a", 0, 0, 0], ["Ag", "2d", "1/3", "2/3", 0.5]], "relaxed_in": "r²SCAN", "before_relaxation": {"source": "a calculated one from the Alexandria database", "space_group": "P-62m", "cell": {"a": 8.346, "c": 4.709}, "sites": [["Ba", "3f", 0.4165, 0, 0], ["Mg", "3g", 0.7764, 0, 0.5], ["Ag", "1a", 0, 0, 0], ["Ag", "2d", "1/3", "2/3", 0.5]]}}, "values": {"formation_energy_eV_per_atom": -0.192, "energy_above_hull_meV_per_atom": 23, "cohesive_energy_eV_per_atom": 2.4, "band_gap_eV": 0.0, "states_at_fermi_level_per_eV_per_atom": 0.8, "unenhanced_sommerfeld_coefficient_mJ_per_K2_per_mol_of_atoms": 1.87, "density_g_per_cm3": 4.78, "volume_Å3_per_atom": 31.2, "magnetic_order": "none", "dimensions_of_bonding": 3, "is_polar": false, "nearest_neighbours_Å": {"Mg–Ag": 2.95, "Ba–Ag": 3.41}, "neighbours": {"Ba": "5 Ag (4 at 3.41 and 1 at 3.52 Å) and 6 Mg (2 at 3.80 and 4 at 3.81 Å)", "Mg": "4 Ag (2 at 2.95 and 2 at 3.38 Å), 2 Mg at 3.22 Å and 6 Ba (2 at 3.80 and 4 at 3.81 Å)", "Ag1": "6 Mg at 2.95 Å and 3 Ba at 3.52 Å", "Ag2": "3 Mg at 3.38 Å and 6 Ba at 3.41 Å"}, "lowest_mixture_of_other_formulas": [{"formula": "BaMg2Ag", "space_group": "Cmcm", "share_of_atoms": 0.667, "formation_energy_eV_per_atom": -0.19, "structure_is_from": "Alexandria"}, {"formula": "BaAg", "space_group": "Pnma", "share_of_atoms": 0.333, "formation_energy_eV_per_atom": -0.267, "structure_is_from": "the Materials Project"}], "energy_above_that_mixture_meV_per_atom": 23}, "notes_on_the_results": {"notes": ["Another structure of this formula, one from OQMD in space group Pnma, lies 6 meV per atom below the crystal. That structure has a formation energy of −0.198 eV per atom and 30.7 Å³ per atom, and is listed with 12 atoms in its primitive cell. On its own mesh of k-points, that structure's gap is zero in r²SCAN.", "No lower state came from starting with parallel spins. The first, coarse run had moments, which died in the relaxation."]}, "run_times": {"relaxation_and_ground_state": ["The learned potential PET-MAD, first guess at the structure, which DFT may not use (9 atoms): 12 s on 4 vCPUs (Intel Xeon).", "r²SCAN single point, 5 runs (9 atoms): from 12 s (200 k-points, light settings) to 35 s (200 k-points, spin-polarised, light settings) on 4 vCPUs (AMD EPYC), summing to 2.1 min.", "r²SCAN relaxation, 2 runs (9 atoms): 14 s (396 k-points, 4 steps) and 26 s (200 k-points, spin-polarised, 7 steps) on 16 vCPUs (AMD EPYC).", "r²SCAN single point with band energies (9 atoms, 225 k-points, bands at 88 k-points): 17 s on 16 vCPUs (AMD EPYC).", "Together these used 24 vCPU-minutes."]}}